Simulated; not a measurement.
{"formula": "Ca2Zn3Si", "space_group": "Fmmm", "property": "plasma frequency and Fermi velocity", "method": {"name": "r²SCAN", "program": "The DFT code and BoltzTraP2 26.3.1", "known_error": "In our tests on 28 metals, its plasma frequencies missed the measured ones by 13% in the median and were mostly too high, most of all in the magnets Fe and FeSn, at 1.7 and 2.6 times the measured."}, "notes": ["BoltzTraP2 interpolated the bands from 1045 irreducible k-points. The sums over the Fermi surface are at 300 K, without spin–orbit coupling. The plasma frequency is Drude's, unscreened. All electrons are taken to have one mean free path λ, which isn't calculated. Correlations that make electrons heavier are left out."], "values": {"plasma_frequency_eV": 3.39, "rms_fermi_velocity_1e5_m_per_s": 4.19, "resistivity_times_mean_free_path_1e-16_ohm_m2": 20.0, "lowest_plasma_frequency_eV": 3.21, "highest_plasma_frequency_eV": 3.52, "resistivity_times_mean_free_path_along_best_axis_1e-16_ohm_m2": 18.1, "resistivity_times_mean_free_path_along_worst_axis_1e-16_ohm_m2": 21.4}, "structure": {"cell": {"a": 7.467, "b": 8.794, "c": 15.146}, "sites": [["Ca", "8f", 0.25, 0.25, 0.25], ["Ca", "8g", 0.2429, 0, 0], ["Zn", "8i", 0, 0, 0.1691], ["Zn", "16m", 0, 0.2451, 0.4163], ["Si", "8i", 0, 0, 0.3354]], "relaxed_in": "r²SCAN", "starting_structure": "a calculated one from the Alexandria database"}, "ground_state": {"method": "r²SCAN", "program": "dft", "energy_above_hull_meV_per_atom": 40, "magnetic_order": "none"}, "notes_on_the_results": {"notes": ["The plasma frequency is 3.52 eV along b, 3.44 along a and 3.21 along c, with a root mean square of 3.39. On their own k-mesh, these sums have 0.52 states per eV and atom at the Fermi level.", "The resistivity times λ is 18.1 × 10⁻¹⁶ Ω m² along a, 20.8 along b and 21.4 along c, with a harmonic mean of 20.0."]}, "run_times": {"this_property": ["r²SCAN single point with band energies, 7 runs (12 atoms, 189 k-points): from 8 s (bands at 60 k-points) to 47 s (bands at 1,045 k-points) on 16 vCPUs (AMD EPYC), summing to 2.9 min.", "BoltzTraP2, band interpolation and Boltzmann transport, 4 runs (12 atoms, 5 bands): from 3 s (60 irreducible k-points) to 8 s (1,045 irreducible k-points) on 4 vCPUs (AMD EPYC), summing to 20 s.", "Together these used 47 vCPU-minutes."]}}